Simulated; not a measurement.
{"series": "Ions by the loss of tBu from Sb(tBu)X2, in the gas", "what_changes": "the ligand X", "about": "These values are gathered from the members' own records, and the series may have further members that aren't given here. A pair of members is compared in the methods that have both. The methods disagree on it if two put it in opposite orders, each by more than any stated margin, and it's otherwise too close to tell if one is within that margin. Signs are counted likewise. A percentage is null where the mean size is within the margin. Agreement between methods doesn't show that they're right.", "quantities": [{"quantity": "the threshold at 0 K of dissociative attachment, with the electron on what is lost, in eV", "methods_and_checks": ["A threshold is the least energy that an electron has to bring for the parts at rest, with no barrier or resonance calculated, and a negative one means that the step gives out energy. Single points in PySCF, in a triple-zeta basis with diffuse functions (quadruple zeta for CCSD(T)), on ωB97X-D3(BJ) structures, with a shared spin–orbit shift and, unless the value is vertical, zero-point energy. A member may never have been made. Each ion has the lowest form that any start reached. Other isomers weren't searched for, and may lie lower. Thresholds of attachment aren't checked against measurements."], "members": [{"member": "e⁻ + SbH2(tBu) → SbH2 + tBu⁻ (X = H)", "ωB97M-V": 2.18, "PBE0-D3(BJ)": 2.19, "r²SCAN-D4": 2.0, "B2GP-PLYP-D3(BJ)": 2.19, "CCSD(T)": 2.1}, {"member": "e⁻ + SbMe2(tBu) → SbMe2 + tBu⁻ (X = Me)", "ωB97M-V": 2.29, "PBE0-D3(BJ)": 2.27, "r²SCAN-D4": 2.09, "B2GP-PLYP-D3(BJ)": 2.3, "CCSD(T)": 2.23}, {"member": "e⁻ + Sb(tBu)Cl2 → SbCl2 + tBu⁻ (X = Cl)", "ωB97M-V": 2.38, "PBE0-D3(BJ)": 2.38, "r²SCAN-D4": 2.19, "B2GP-PLYP-D3(BJ)": 2.41, "CCSD(T)": 2.33}], "agreement": {"margin": 0.05, "all methods": {"on_each_member's_sign": {"agree": 3, "disagree": 0}, "on_each_pair's_order": {"agree": 3, "disagree": 0}}, "PBE0-D3(BJ) against ωB97M-V": {"on_each_member's_sign": {"agree": 3, "disagree": 0}, "on_each_pair's_order": {"agree": 3, "disagree": 0}, "mean_difference": -0.00333, "mean_absolute_difference_as_percent_of_the_mean_size": 0.4, "mean_absolute_difference_in_changes_between_members_as_percent_of_their_mean_size": 15.0}, "r²SCAN-D4 against ωB97M-V": {"on_each_member's_sign": {"agree": 3, "disagree": 0}, "on_each_pair's_order": {"agree": 3, "disagree": 0}, "mean_difference": -0.19, "mean_absolute_difference_as_percent_of_the_mean_size": 8.3, "mean_absolute_difference_in_changes_between_members_as_percent_of_their_mean_size": 10.0}, "B2GP-PLYP-D3(BJ) against ωB97M-V": {"on_each_member's_sign": {"agree": 3, "disagree": 0}, "on_each_pair's_order": {"agree": 3, "disagree": 0}, "mean_difference": 0.0167, "mean_absolute_difference_as_percent_of_the_mean_size": 0.7, "mean_absolute_difference_in_changes_between_members_as_percent_of_their_mean_size": 10.0}, "CCSD(T) against ωB97M-V": {"on_each_member's_sign": {"agree": 3, "disagree": 0}, "on_each_pair's_order": {"agree": 3, "disagree": 0}, "mean_difference": -0.0633, "mean_absolute_difference_as_percent_of_the_mean_size": 2.8, "mean_absolute_difference_in_changes_between_members_as_percent_of_their_mean_size": 15.0}}}, {"quantity": "the threshold at 0 K of dissociative ionisation, in eV", "methods_and_checks": ["A threshold is the least energy that an electron has to bring for the parts at rest, with no barrier or resonance calculated, and a negative one means that the step gives out energy. Single points in PySCF, in a triple-zeta basis with diffuse functions (quadruple zeta for CCSD(T)), on ωB97X-D3(BJ) structures, with a shared spin–orbit shift and, unless the value is vertical, zero-point energy. A member may never have been made. Each ion has the lowest form that any start reached. Other isomers weren't searched for, and may lie lower. The check that follows covers only the members that are marked as within it. On 16 measured thresholds of dissociative ionisation (of halomethanes, three hydrides and three carbonyls), ωB97M-V is off by a mean of 0.25 eV (2.1%), which passes the limit of 3% that was set beforehand, as do its trends."], "members": [{"member": "e⁻ + SbH2(tBu) → SbH2⁺ + tBu + 2 e⁻ (X = H)", "ωB97M-V": 10.67, "PBE0-D3(BJ)": 10.68, "r²SCAN-D4": 10.64, "B2GP-PLYP-D3(BJ)": 10.66, "CCSD(T)": 10.68}, {"member": "e⁻ + SbMe2(tBu) → SbMe2⁺ + tBu + 2 e⁻ (X = Me)", "ωB97M-V": 9.63, "PBE0-D3(BJ)": 9.55, "r²SCAN-D4": 9.46, "B2GP-PLYP-D3(BJ)": 9.63, "CCSD(T)": 9.71}, {"member": "e⁻ + Sb(tBu)Cl2 → SbCl2⁺ + tBu + 2 e⁻ (X = Cl)", "ωB97M-V": 10.58, "PBE0-D3(BJ)": 10.46, "r²SCAN-D4": 10.29, "B2GP-PLYP-D3(BJ)": 10.55, "CCSD(T)": 10.6}], "agreement": {"margin": 0.05, "all methods": {"on_each_member's_sign": {"agree": 3, "disagree": 0}, "on_each_pair's_order": {"agree": 3, "disagree": 0}}, "PBE0-D3(BJ) against ωB97M-V": {"on_each_member's_sign": {"agree": 3, "disagree": 0}, "on_each_pair's_order": {"agree": 3, "disagree": 0}, "mean_difference": -0.0633, "mean_absolute_difference_as_percent_of_the_mean_size": 0.7, "mean_absolute_difference_in_changes_between_members_as_percent_of_their_mean_size": 12.5}, "r²SCAN-D4 against ωB97M-V": {"on_each_member's_sign": {"agree": 3, "disagree": 0}, "on_each_pair's_order": {"agree": 3, "disagree": 0}, "mean_difference": -0.163, "mean_absolute_difference_as_percent_of_the_mean_size": 1.6, "mean_absolute_difference_in_changes_between_members_as_percent_of_their_mean_size": 25.0}, "B2GP-PLYP-D3(BJ) against ωB97M-V": {"on_each_member's_sign": {"agree": 3, "disagree": 0}, "on_each_pair's_order": {"agree": 3, "disagree": 0}, "mean_difference": -0.0133, "mean_absolute_difference_as_percent_of_the_mean_size": 0.1, "mean_absolute_difference_in_changes_between_members_as_percent_of_their_mean_size": 2.9}, "CCSD(T) against ωB97M-V": {"on_each_member's_sign": {"agree": 3, "disagree": 0}, "on_each_pair's_order": {"agree": 3, "disagree": 0}, "mean_difference": 0.0367, "mean_absolute_difference_as_percent_of_the_mean_size": 0.4, "mean_absolute_difference_in_changes_between_members_as_percent_of_their_mean_size": 6.7}}}, {"quantity": "the threshold at 0 K of dissociative attachment, with the electron on what remains, in eV", "methods_and_checks": ["A threshold is the least energy that an electron has to bring for the parts at rest, with no barrier or resonance calculated, and a negative one means that the step gives out energy. Single points in PySCF, in a triple-zeta basis with diffuse functions (quadruple zeta for CCSD(T)), on ωB97X-D3(BJ) structures, with a shared spin–orbit shift and, unless the value is vertical, zero-point energy. A member may never have been made. Each ion has the lowest form that any start reached. Other isomers weren't searched for, and may lie lower. Thresholds of attachment aren't checked against measurements."], "members": [{"member": "e⁻ + SbH2(tBu) → SbH2⁻ + tBu (X = H)", "ωB97M-V": 0.72, "PBE0-D3(BJ)": 0.64, "r²SCAN-D4": 0.49, "B2GP-PLYP-D3(BJ)": 0.81, "CCSD(T)": 0.76}, {"member": "e⁻ + SbMe2(tBu) → SbMe2⁻ + tBu (X = Me)", "ωB97M-V": 1.31, "PBE0-D3(BJ)": 1.25, "r²SCAN-D4": 1.09, "B2GP-PLYP-D3(BJ)": 1.36, "CCSD(T)": 1.32}, {"member": "e⁻ + Sb(tBu)Cl2 → SbCl2⁻ + tBu (X = Cl)", "note": "The methods disagree on the spin of SbCl2⁻: the triplet is lower in PBE0-D3(BJ) and r²SCAN-D4, by up to 0.10 eV. The relaxed SbCl2⁻ is taken as the singlet in every method.", "ωB97M-V": 0.36, "PBE0-D3(BJ)": 0.34, "r²SCAN-D4": 0.23, "B2GP-PLYP-D3(BJ)": 0.45, "CCSD(T)": 0.43}], "agreement": {"margin": 0.05, "all methods": {"on_each_member's_sign": {"agree": 3, "disagree": 0}, "on_each_pair's_order": {"agree": 3, "disagree": 0}}, "PBE0-D3(BJ) against ωB97M-V": {"on_each_member's_sign": {"agree": 3, "disagree": 0}, "on_each_pair's_order": {"agree": 3, "disagree": 0}, "mean_difference": -0.0533, "mean_absolute_difference_as_percent_of_the_mean_size": 6.7, "mean_absolute_difference_in_changes_between_members_as_percent_of_their_mean_size": 6.3}, "r²SCAN-D4 against ωB97M-V": {"on_each_member's_sign": {"agree": 3, "disagree": 0}, "on_each_pair's_order": {"agree": 3, "disagree": 0}, "mean_difference": -0.193, "mean_absolute_difference_as_percent_of_the_mean_size": 24.3, "mean_absolute_difference_in_changes_between_members_as_percent_of_their_mean_size": 10.5}, "B2GP-PLYP-D3(BJ) against ωB97M-V": {"on_each_member's_sign": {"agree": 3, "disagree": 0}, "on_each_pair's_order": {"agree": 3, "disagree": 0}, "mean_difference": 0.0767, "mean_absolute_difference_as_percent_of_the_mean_size": 9.6, "mean_absolute_difference_in_changes_between_members_as_percent_of_their_mean_size": 4.2}, "CCSD(T) against ωB97M-V": {"on_each_member's_sign": {"agree": 3, "disagree": 0}, "on_each_pair's_order": {"agree": 3, "disagree": 0}, "mean_difference": 0.04, "mean_absolute_difference_as_percent_of_the_mean_size": 5.0, "mean_absolute_difference_in_changes_between_members_as_percent_of_their_mean_size": 6.3}}}]}